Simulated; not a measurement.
{"formula": "SmCoSi", "space_group": "P4/nmm", "property": "plasma frequency and Fermi velocity", "method": {"name": "r²SCAN", "program": "Our DFT code and BoltzTraP2 26.3.1", "known_error": "In our tests on 28 metals, its plasma frequencies missed the measured ones by 13% in the median and were mostly too high, most of all in the magnets Fe and FeSn, at 1.7 and 2.6 times the measured."}, "notes": ["BoltzTraP2 interpolated the bands from 420 irreducible k-points. The sums over the Fermi surface are at 300 K, without spin–orbit coupling, averaged over magnetic domains. The plasma frequency is Drude's, unscreened. All electrons are taken to have one mean free path λ, which isn't calculated. Correlations that make electrons heavier are left out.", "These are the figures of the magnetic order that is given, and can change much with that order.", "The remaining notes are on the crystal's structure and ground state.", "Sm is calculated as trivalent, with its 4f electrons held in the core, so their moment and levels are left out. Its PAW file is pslibrary's, regenerated with an added f projector that was set by agreement with VASP.", "r²SCAN can give a metal moments that are too large, or that the real one lacks, and can choose the wrong order."], "caution": "The crystal's structure or ground state is in some doubt; see the notes after the results.", "structure": {"origin_choice": 2, "cell": {"a": 4.03, "c": 6.784}, "sites": [["Sm", "2c", 0.25, 0.25, 0.3116], ["Co", "2a", 0.75, 0.25, 0], ["Si", "2c", 0.25, 0.25, 0.8243]], "relaxed_in": "r²SCAN", "starting_structure": "a calculated one from the Materials Project"}, "values": {"plasma_frequency_eV": 2.31, "rms_fermi_velocity_1e5_m_per_s": 3.18, "resistivity_times_mean_free_path_1e-16_ohm_m2": 33.0, "lowest_plasma_frequency_eV": 1.82, "highest_plasma_frequency_eV": 2.52, "resistivity_times_mean_free_path_along_best_axis_1e-16_ohm_m2": 28.7, "resistivity_times_mean_free_path_along_worst_axis_1e-16_ohm_m2": 47.2}, "ground_state": {"method": "r²SCAN", "program": "our DFT code", "energy_above_hull_meV_per_atom": 0, "magnetic_order_without_4f_moments": "antiferromagnetic"}, "notes_on_the_results": {"notes": ["The plasma frequency is 2.52 eV in the ab plane and 1.82 along c, with a root mean square of 2.31. On their own k-mesh, these sums have 0.37 states per eV and atom at the Fermi level.", "The resistivity times λ is 28.7 × 10⁻¹⁶ Ω m² in the ab plane and 47.2 along c, with a harmonic mean of 33.0.", "The remaining notes are on the crystal's structure and ground state.", "Learned potentials relaxed some other structures of this formula and put them higher, and DFT didn't calculate them, so one may still be lower.", "In its magnetic order, a distortion strains the crystal by up to 0.9%, which is averaged out in the structure that is given."]}, "run_times": {"this_property": ["Our DFT code, r²SCAN single point with band energies, 5 runs (12 atoms, 420 k-points, spin-polarised): from 26 s (bands at 72 k-points) to 60 s (bands at 320 k-points) on 16 vCPUs (AMD EPYC), summing to 3.7 min.", "BoltzTraP2, band interpolation and Boltzmann transport, 3 runs (12 atoms, 16 bands): from 3 s (72 irreducible k-points) to 4 s (420 irreducible k-points) on 4 vCPUs (Intel Xeon), summing to 11 s.", "Together these used 60 vCPU-minutes."]}}